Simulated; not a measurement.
{"formula": "La4PdIn", "space_group": "F-43m", "property": "orbital make-up of the electronic states", "method": {"name": "r²SCAN, with Löwdin's projections of the states", "program": "our DFT code", "known_error": "In our tests on 61 crystals, our DFT code and VASP agreed within 0.05 eV on a centre and 1 point on a share nine times in ten, but another choice of orbitals often changes a share by 10 to 60% of itself, and typically moves a centre by 0.1 eV, or by 0.3 for an early metal's d and 0.7 for a metal's p."}, "notes": ["Our DFT code projects the states on free atoms' orbitals, made orthogonal by Löwdin's method, and our own script averages over energy, so counts and shares are approximate.", "A shell's centre is the mean energy of the middle 80% of its filled states, over all its element's atoms, and its marks are the means around their 10% and 90% points. Its count includes its share of the bonds, so a formally empty shell has one too.", "Energies are from the Fermi level, and states are counted down to −12 eV, or −17 for La 5d, In 5s and In 5p. A shell may have gaps between its marks, so its centre is a mean and needn't be a level. Weight in a distant band can pull a mark far out, and the centre too.", "Densities of states are of both spins, and are converged to about 5%, except beside narrow peaks and in dips. Those at the Fermi level are averaged over about 0.1 eV, so beside a steep edge they take in its tail.", "The rest of the states lies in shells that aren't named, such as most elements' outer s, or in no orbital, as between the atoms. Most metals' empty p shells aren't projected on, so their neighbours' counts and shares take in part of that weight.", "The d shell of La is wide enough to take in part of the neighbours' states, so its weight in the filled states and at the Fermi level can be too high.", "The f shell of La is empty in the free atom, so its count is mixed in from other states, and its weight in the filled states and at the Fermi level depends much on the projection.", "These states are calculated without spin–orbit coupling, which would split In 5p."], "caution": "The crystal's structure or ground state is in some doubt; see the notes after the results.", "values": {"filled_shells": {"La 5d": {"electrons_per_atom": 2.2, "centre_eV": -1.31, "lower_mark_eV": -3.8, "upper_mark_eV": -0.2}, "La 4f": {"electrons_per_atom": 0.1, "centre_eV": -1.26, "lower_mark_eV": -3.7, "upper_mark_eV": -0.1}, "Pd 4d": {"electrons_per_atom": 9.1, "centre_eV": -3.65, "lower_mark_eV": -3.9, "upper_mark_eV": -3.3}, "In 5s": {"electrons_per_atom": 1.1, "centre_eV": -5.39, "lower_mark_eV": -7.2, "upper_mark_eV": -3.6}, "In 5p": {"electrons_per_atom": 2.1, "centre_eV": -1.75, "lower_mark_eV": -4.8, "upper_mark_eV": -0.5}}, "states_at_the_fermi_level_per_eV_per_atom": 0.96, "mean_states_per_eV_per_atom_in_ranges_from_the_fermi_level": {"−1.5 to 0 eV": 0.91, "−0.3 to 0 eV": 1.1, "0 to 0.3 eV": 1.02, "0 to 1.5 eV": 1.49}, "shares_at_the_fermi_level_percent": {"La 5d": 70, "In 5p": 8, "La 4f": 7, "Pd 4d": 2, "In 5s": 1, "the rest": 12}, "states_at_the_fermi_level_per_eV_per_atom_of_its_element": {"La 5d": 1.01, "La 4f": 0.11, "Pd 4d": 0.14, "In 5s": 0.03, "In 5p": 0.45}}, "structure": {"cell": {"a": 14.444}, "sites": [["La", "16e", 0.1009, 0.1009, 0.1009], ["La", "24f", 0.3151, 0, 0], ["La", "24g", 0.5522, 0.25, 0.25], ["Pd", "16e", 0.8925, 0.8925, 0.8925], ["In", "16e", 0.3291, 0.3291, 0.3291]], "relaxed_in": "r²SCAN", "starting_structure": "a calculated one from the Alexandria database"}, "ground_state": {"method": "r²SCAN", "program": "our DFT code", "energy_above_hull_meV_per_atom": 17, "magnetic_order": "ferromagnetic"}, "notes_on_the_results": {"notes": ["Within 1.5 eV of the Fermi level the density of states, per eV and atom and averaged over about 0.1 eV, is highest (2.40) at the upper end of that range. Within 1.5 eV of the Fermi level it is lowest (0.70) at −1.15 eV.", "The remaining notes are on the crystal's structure and ground state.", "DFT often gives a metal weak moments that the real one lacks, so this one's may not be real."]}, "run_times": {"this_property": ["Our DFT code, r²SCAN single point with density of states (24 atoms, 5×5×5 k-mesh, 8×8×8 k-mesh for the density of states, spin-polarised): 6.0 min on 16 vCPUs (Intel Xeon)."]}}